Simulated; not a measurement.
{"formula": "C5H8N4O4", "space_group": "Cc", "property": "effective masses", "method": {"name": "r²SCAN+rVV10 without spin–orbit coupling or phonons, as the bare bands' conductivity masses, averaged over each edge's carriers at 300 K", "program": "The DFT code and BoltzTraP2 26.3.1"}, "notes": ["A carrier's mass is the harmonic mean over directions.", "The distance to the next band is the least at one k-point, among the states within 0.1 eV of the edge.", "Values are capped at 50 mₑ. A heavier mass is only rough, and the interpolation's noise can make it far too light.", "Coordinates of k are in the reciprocal axes of the conventional cell.", "The remaining notes are on the crystal's structure and ground state.", "In a crystal of molecules, the gap in r²SCAN+rVV10 was typically 35 to 45% narrower than by G₀W₀ in our tests."], "values": {"electron_mass_mₑ": 4.6, "electron_masses_by_direction_mₑ": {"along c": 2.4, "along b": 4.5, "normal to the bc plane": "over 50"}, "electron_density_of_states_mass_mₑ": 6.7, "effective_density_of_conduction_states_at_300_K_per_cm3": 4.3e+20, "conduction_bottom_at": "zone-boundary point k = (0.5, 0.5, 0)", "distance_to_the_next_conduction_band_eV": 0.1, "hole_mass_mₑ": 3.8, "hole_masses_by_direction_mₑ": {"along b": 2.1, "along c": 3.2, "normal to the bc plane": "over 50"}, "hole_density_of_states_mass_mₑ": 5.7, "effective_density_of_valence_states_at_300_K_per_cm3": 3.4e+20, "valence_top_at": "zone-boundary point k = (0.5, 0.5, 0)", "distance_to_the_next_valence_band_eV": 0.03}, "structure": {"cell": {"a": 15.895, "b": 4.926, "c": 10.154, "beta": 109.42}, "sites": [["C", "4a", 0, 0.0168, 0], ["C", "4a", 0.1178, 0.3741, 0.8706], ["C", "4a", 0.2425, 0.4552, 0.0829], ["C", "4a", 0.2447, 0.0695, 0.9168], ["C", "4a", 0.2864, 0.2024, 0.0562], ["H", "4a", 0.126, 0.3197, 0.5138], ["H", "4a", 0.1319, 0.0791, 0.7387], ["H", "4a", 0.2841, 0.0544, 0.1362], ["H", "4a", 0.357, 0.2422, 0.0739], ["H", "4a", 0.3882, 0.4275, 0.8295], ["H", "4a", 0.3988, 0.2126, 0.4855], ["H", "4a", 0.4799, 0.2182, 0.8559], ["H", "4a", 0.4997, 0.1529, 0.6194], ["O", "4a", 0.0441, 0.4436, 0.7919], ["O", "4a", 0.0812, 0.0415, 0.5615], ["O", "4a", 0.2774, 0.3941, 0.6816], ["O", "4a", 0.2808, 0.116, 0.3757], ["N", "4a", 0.1591, 0.4894, 0.4925], ["N", "4a", 0.162, 0.1591, 0.838], ["N", "4a", 0.4494, 0.3667, 0.8925], ["N", "4a", 0.4615, 0.2737, 0.5422]], "relaxed_in": "r²SCAN+rVV10", "starting_structure": "a measured one from the Crystallography Open Database"}, "ground_state": {"method": "r²SCAN+rVV10", "program": "dft", "energy_above_hull_meV_per_atom": 61, "magnetic_order": "none"}, "notes_on_the_results": {"notes": ["Electrons, whose edge lies at the zone-boundary point k = (0.5, 0.5, 0): 2.41 mₑ along c, 4.46 along b and 140 normal to the bc plane, with a harmonic mean of 4.64. Their density-of-states mass, with all bands and valleys, is 6.68 mₑ. At the edge's own wavevector, the next band lies 0.31 eV higher. Among the states within 0.1 eV of the edge, that vertical distance falls to about 0.10 eV.", "Holes, whose edge lies at the zone-boundary point k = (0.5, 0.5, 0): 2.07 mₑ along b, 3.17 along c and 1800 normal to the bc plane, with a harmonic mean of 3.75. Their density-of-states mass, with all bands and valleys, is 5.73 mₑ. At the edge's own wavevector, the next band lies 0.23 eV lower. Among the states within 0.1 eV of the edge, that vertical distance falls to about 0.03 eV.", "The remaining notes are on the crystal's structure and ground state.", "Its volume ends 7% smaller than in the measured structure from which it began. The calculation leaves out thermal and zero-point expansion."], "on_the_method": {"known_error": "We have no test on crystals of molecules or on bands as narrow as its electrons' and holes', whose masses depend strongly on the functional, and whose real carriers often hop as small polarons."}}, "run_times": {"this_property": ["r²SCAN+rVV10 single point with band energies, 6 runs (42 atoms, 30 k-points): from 6 s (bands at 2 k-points) to 54 s (bands at 212 k-points) on 16 vCPUs (AMD EPYC), summing to 3.0 min.", "BoltzTraP2, band interpolation and Boltzmann transport (42 atoms, 6 bands, 362 irreducible k-points): 5 s on 4 vCPUs (AMD EPYC).", "Together these used 49 vCPU-minutes."]}}